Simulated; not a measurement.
{"formula": "Y2NbRuSi2", "space_group": "P-4m2", "property": "Mössbauer parameters", "of": {"nucleus": "99Ru"}, "method": {"name": "r²SCAN", "program": "dft", "known_error": "In our tests its isomer shifts missed 11 measured ones by 0.06 mm/s on average, of a range of 1.9."}, "notes": ["The parameters are for atoms at rest. Velocities are for the γ ray of 89.4 keV. The coupling is eQVzz, for the excited level's tabulated quadrupole moment Q of +231 mb (Stone, IAEA, INDC(NDS)-0833, 2021).", "The hyperfine field rests on the calculated magnetic order, leaves out its orbital and dipolar parts, which can be as large, and isn't given as a value. In our tests on two oxides, with parallel spins, it was 0.9 and 2.9 times the measured one.", "The isomer shift is against Ru metal, from the density at the nucleus by a straight line that is fitted to the measured shifts of 11 sites. Four of those are complex ions, which we calculated in salts of our own choice. We haven't compared this nucleus's calculated couplings with measured ones.", "The gradients are those of the magnetic state, whose order, uneven filling of the orbitals or slight distortion can give a site a gradient or an asymmetry that the structure's symmetry forbids.", "The remaining notes are on the crystal's structure and ground state.", "r²SCAN can give a metal moments that are too large, or that the real one lacks, and can choose the wrong order."], "structure": {"cell": {"a": 3.97, "c": 7.506}, "sites": [["Y", "2g", 0, 0.5, 0.3474], ["Nb", "1a", 0, 0, 0], ["Ru", "1b", 0.5, 0.5, 0], ["Si", "2g", 0, 0.5, 0.7753]], "relaxed_in": "r²SCAN", "starting_structure": "a calculated one from the Open Quantum Materials Database"}, "values": {"sites": {"Ru": {"isomer_shift_mm_per_s": -0.25, "quadrupole_coupling_mm_per_s": 0.39, "Vzz_1e21_V_per_m2": 5.06, "asymmetry": 0, "Vzz_axis": "along c", "contact_hyperfine_field_T": null}}}, "ground_state": {"method": "r²SCAN", "program": "dft", "energy_above_hull_meV_per_atom": 84, "magnetic_order": "antiferromagnetic"}, "notes_on_the_results": {"notes": ["At Ru the calculation gives a contact hyperfine field of zero.", "By Löwdin's projections, Ru's d orbitals hold 7.35 electrons, and dxy + dx²−y² − (dxz + dyz)/2 − dz² is +0.05, with z along the axis of Vzz. These counts move charge from anions to cations, so they compare only between sites with like neighbours, and to about 0.03 electron. A positive imbalance makes Vzz more positive, but uneven p orbitals, which aren't counted, often outweigh it."]}, "run_times": {"this_property": ["r²SCAN single point with electric field gradients, 2 runs (12 atoms, spin-polarised): 24 s (392 k-points) and 48 s (768 k-points) on 16 vCPUs (AMD EPYC).", "r²SCAN single point (12 atoms, 392 k-points, spin-polarised): 31 s on 16 vCPUs (AMD EPYC).", "Together these used 27 vCPU-minutes."]}}